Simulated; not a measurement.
{"formula": "Y2Mn3Si5", "space_group": "Cm", "property": "relaxed structure and formation energy", "method": {"name": "r²SCAN", "program": "dft", "known_error": "On magnetic metals in our tests, it missed measured formation enthalpies by 0.08 eV per atom and volumes by 2% on average. Its competing phases and elements may have used any of our builds. Put on one zero, their energies agreed within 0.13 meV per atom in nine of ten, but about one magnetic run in fifty ended in another state."}, "notes": ["A learned potential took the relaxation's first steps, and DFT finished it. No distortion of lower symmetry was looked for, except any that an order of spins or orbitals brings, so the crystal may be unstable against one.", "The hull is built from a list of measured and predicted phases of these elements, in the same method. Most of those were relaxed by a learned potential and then loosely by DFT, which in a few left the potential's cell as it was.", "In our tests the cohesive energies of 22 transition metals missed by 0.4 eV per atom on average, and a compound carries its elements' errors in proportion.", "The states at the Fermi level are averaged over about 0.1 eV.", "A label such as Y1 counts that element's sites, in the structure's order.", "The crystal's structure is within 0.1 Å of space group C2/m.", "The formation energy is relative to hcp Y (ferromagnetic in r²SCAN, unlike the real metal; the moments lower that metal by about 40 meV per Y atom), antiferromagnetic δ-Mn (lower in r²SCAN than its usual form) and diamond Si.", "A non-collinear magnetic order, of which none was calculated, may be lower.", "r²SCAN can give a metal moments that are too large, or that the real one lacks, and can choose the wrong order."], "caution": "Some of these results are doubtful; see the notes after them.", "values": {"formation_energy_eV_per_atom": -0.54, "energy_above_hull_meV_per_atom": 43, "cohesive_energy_eV_per_atom": 4.67, "band_gap_eV": 0.0, "states_at_fermi_level_per_eV_per_atom": 0.43, "unenhanced_sommerfeld_coefficient_mJ_per_K2_per_mol_of_atoms": 1.01, "density_g_per_cm3": 5.1, "volume_Å3_per_atom": 15.74, "magnetic_order": "ferrimagnetic", "kind_of_order_is_decided_in_this_method": false, "net_moment_μB_per_formula_unit": 0.05, "dimensions_of_bonding": 3, "is_polar": false, "nearest_neighbours_Å": {"Mn–Si": 2.33, "Y–Si": 2.9}, "neighbours": {"Y1, Y2 and Y3": "10 Si at 2.90 to 3.29 Å and 6 Mn at 3.02 to 3.31 Å", "Y4": "10 Si at 2.91 to 3.26 Å and 6 Mn at 3.06 to 3.32 Å", "Mn1 and Mn4": "5 Si at 2.33 to 2.36 Å and 4 Y at 3.06 to 3.13 Å", "Mn2 and Mn3": "5 Si at 2.38 to 2.41 Å, 4 Y at 3.02 to 3.21 Å and 2 Mn at 3.17 to 3.19 Å", "Mn5": "6 Si at 2.45 to 2.52 Å, 2 Mn at 2.73 and 2.75 Å and 4 Y (3 at 3.31 and 1 at 3.32 Å)", "Si1, Si2 and Si3": "3 Mn at 2.36 to 2.47 Å, 2 Si at 2.53 to 2.54 Å and 4 Y at 2.90 to 3.26 Å", "Si4": "3 Mn (1 at 2.35 and 2 at 2.45 Å), 2 Si at 2.55 Å and 4 Y (2 at 2.91, 1 at 2.93 and 1 at 3.29 Å)", "Si5 and Si6": "3 Mn at 2.34 to 2.52 Å, 4 Si at 2.53 to 2.78 Å and 4 Y at 3.01 to 3.25 Å", "Si7": "4 Mn at 2.33 to 2.41 Å, 1 Si at 2.49 Å and 4 Y at 3.04 to 3.15 Å [1 more Si at 2.98 Å]"}, "shortest_distances_of_other_pairs_Å": {"Y–Y": 3.88}, "lowest_mixture_of_other_formulas": [{"formula": "YMnSi2", "space_group": "Cmcm", "share_of_atoms": 0.8, "formation_energy_eV_per_atom": -0.645, "structure_is_by_analogy": true}, {"formula": "MnSi", "space_group": "P2_13", "share_of_atoms": 0.2, "formation_energy_eV_per_atom": -0.332, "structure_is_from": "the Materials Project"}], "energy_above_that_mixture_meV_per_atom": 43}, "structure": {"cell": {"a": 15.361, "b": 5.472, "c": 9.567, "beta": 128.47}, "sites": [["Y", "2a", 0, 0, 0], ["Y", "2a", 0.2288, 0, 0.728], ["Y", "2a", 0.4974, 0, 0.5274], ["Y", "2a", 0.7272, 0, 0.2582], ["Mn", "2a", 0.0135, 0, 0.6878], ["Mn", "2a", 0.2209, 0, 0.4042], ["Mn", "2a", 0.5045, 0, 0.8504], ["Mn", "2a", 0.7159, 0, 0.5669], ["Mn", "4b", 0.3629, 0.2508, 0.1274], ["Si", "2a", 0.2652, 0, 0.2053], ["Si", "2a", 0.4606, 0, 0.0514], ["Si", "2a", 0.7643, 0, 0.8539], ["Si", "2a", 0.9598, 0, 0.3982], ["Si", "4b", 0.072, 0.2543, 0.3369], ["Si", "4b", 0.1554, 0.248, 0.9203], ["Si", "4b", 0.3642, 0.2724, 0.6285]], "relaxed_in": "r²SCAN", "before_relaxation": {"source": "a calculated one from the Open Quantum Materials Database", "space_group": "Ibam", "cell": {"a": 9.434, "b": 11.938, "c": 5.402}, "sites": [["Y", "8j", 0.234, 0.3622, 0], ["Mn", "4a", 0, 0, 0.25], ["Mn", "8j", 0.083, 0.6475, 0], ["Si", "4b", 0.5, 0, 0.25], ["Si", "8g", 0, 0.2073, 0.25], ["Si", "8j", 0.1792, 0.0933, 0]]}}, "notes_on_the_results": {"notes": ["The crystal's relaxation began in space group Ibam with 20 atoms in the primitive cell, and didn't keep that symmetry.", "Another structure of this formula, one from the Materials Project in space group P4/mnc, lies 43 meV per atom below the crystal. That structure has a formation energy of −0.582 eV per atom and 15.5 Å³ per atom, and is listed with 40 atoms in its primitive cell. On its own mesh of k-points, that structure's gap is zero in r²SCAN.", "The magnetic order is undecided, since the lowest states are too close to rank with confidence."]}, "run_times": {"relaxation_and_ground_state": ["The learned potential PET-OMat, first guess at the structure, which DFT may not use (20 atoms): 12 s on 4 vCPUs (AMD EPYC).", "r²SCAN single point, 2 runs (20 atoms): 12 s (144 k-points, light settings) and 18 s (45 k-points, spin-polarised) on 4 vCPUs (AMD EPYC).", "r²SCAN single point, 33 runs (spin-polarised): from 6 s (20 atoms, 144 k-points, light settings) to 49 s (40 atoms, 144 k-points) on 16 vCPUs, summing to 12 min.", "r²SCAN relaxation, 7 runs (spin-polarised): from 30 s to 79 s (both of those: 20 atoms, 135 k-points, 7 steps) on 16 vCPUs, summing to 5.9 min.", "r²SCAN single point with band energies (20 atoms, 288 k-points, bands at 206 k-points, spin-polarised): 1.7 min on 16 vCPUs (AMD EPYC).", "Together these used 5.2 vCPU-hours."]}}